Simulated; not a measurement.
{"formula": "Sr2YGeSe5", "space_group": "Cmc2_1", "property": "Bader charges", "method": {"name": "r²SCAN+rVV10, with Bader's analysis of the density", "program": "our DFT code", "known_error": "In our tests on over 100 crystals, our DFT code's and VASP's mean charges of an element differed by 0.01 e in the median, and by about 0.3 e at most, in perchlorates, where our DFT code's match a calculation with all the electrons."}, "notes": ["Sites are numbered by element in the order of the structure's list, and are given only where an element's atoms differ by 0.05 e or more.", "A Bader charge is not an oxidation state: in a salt it's usually smaller, and in an alloy it also counts how the atoms share the space.", "Our own script averages the atoms' charges, and gives any maximum of the density on a bond between two like atoms of a non-metal or metalloid to those atoms.", "Electrons between the atoms, as in an electride, count as an atom's unless the density has a maximum there."], "structure": {"cell": {"a": 4.358, "b": 18.088, "c": 12.403}, "sites": [["Sr", "4a", 0, 0.118, 0], ["Sr", "4a", 0, 0.1225, 0.3576], ["Y", "4a", 0, 0.2065, 0.6585], ["Ge", "4a", 0, 0.4452, 0.2445], ["Se", "4a", 0, 0.042, 0.6565], ["Se", "4a", 0, 0.2959, 0.0101], ["Se", "4a", 0, 0.3157, 0.3169], ["Se", "4a", 0, 0.3577, 0.6773], ["Se", "4a", 0, 0.4984, 0.918]], "relaxed_in": "r²SCAN+rVV10", "starting_structure": "a calculated one from the Alexandria database"}, "values": {"mean_charges_e": {"Sr": 1.54, "Y": 1.96, "Ge": 0.79, "Se": -1.16}, "charges_of_unlike_sites_e": {"Se1": -0.83, "Se2": -1.37, "Se3": -1.17, "Se4": -1.41, "Se5": -1.05}, "mean_basin_volumes_Å3": {"Sr": 19.7, "Y": 15.5, "Ge": 16.8, "Se": 34.6}}, "ground_state": {"method": "r²SCAN+rVV10", "program": "our DFT code", "energy_above_hull_meV_per_atom": 44, "magnetic_order": "none"}, "run_times": {"this_property": ["Our DFT code, r²SCAN+rVV10 single point with Bader charges (18 atoms, 180 k-points): 39 s on 16 vCPUs (AMD EPYC)."]}}